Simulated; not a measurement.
{"formula": "LaHfN2", "space_group": "R-3m", "property": "Bader charges", "method": {"name": "r²SCAN, with Bader's analysis of the density", "program": "our DFT code", "known_error": "In our tests on over 100 crystals, our DFT code's and VASP's mean charges of an element differed by 0.01 e in the median, and by about 0.3 e at most, in perchlorates, where our DFT code's match a calculation with all the electrons."}, "notes": ["A Bader charge is not an oxidation state: in a salt it's usually smaller, and in an alloy it also counts how the atoms share the space.", "Our own script averages the atoms' charges, and gives any maximum of the density on a bond between two like atoms of a non-metal or metalloid to those atoms.", "Electrons between the atoms, as in an electride, count as an atom's unless the density has a maximum there.", "The values leave out spin–orbit coupling."], "structure": {"cell": {"a": 3.343, "c": 17.75}, "sites": [["La", "3a", 0, 0, 0], ["Hf", "3b", 0, 0, 0.5], ["N", "6c", 0, 0, 0.2332]], "relaxed_in": "r²SCAN", "starting_structure": "a calculated one, made by putting other elements into a structure from the Materials Project or the Crystallography Open Database and relaxing it with the learned potential PET-OMat"}, "values": {"mean_charges_e": {"La": 1.45, "Hf": 2.3, "N": -1.87}, "mean_basin_volumes_Å3": {"La": 19.0, "Hf": 11.1, "N": 13.6}}, "ground_state": {"method": "r²SCAN", "program": "our DFT code", "energy_above_hull_meV_per_atom": 0, "magnetic_order": "none"}, "run_times": {"this_property": ["Our DFT code, r²SCAN single point with Bader charges (4 atoms, 4,000 k-points): 17 s on 4 vCPUs (AMD EPYC)."]}}